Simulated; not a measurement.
{"formula": "Nb3V8Sb", "space_group": "P3m1", "property": "magnetic ground state among collinear orders", "method": {"name": "r²SCAN", "program": "dft", "known_error": "On metals of V to Ni other than oxides and halides in our tests, it told rightly whether a magnet has a net moment or is an antiferromagnet in 82 of 96, made strong magnets' net moments 14% too large on average, and gave moments to 13 of 22 that have no magnetic order. Its competing phases and elements may have used any of our builds. Put on one zero, their energies agreed within 0.13 meV per atom in nine of ten, but about one magnetic run in fifty ended in another state."}, "notes": ["The values leave out spin–orbit coupling."], "values": {"magnetic_order": "none", "kind_of_order_is_decided_in_this_method": true, "net_moment_μB_per_formula_unit": 0.0}, "structure": {"cell": {"a": 5.04, "c": 8.249}, "sites": [["Nb", "1a", 0, 0, 0], ["Nb", "1a", 0, 0, 0.3712], ["Nb", "1b", "1/3", "2/3", 0.4926], ["V", "1c", "2/3", "1/3", 0.436], ["V", "1c", "2/3", "1/3", 0.9381], ["V", "3d", 0.4986, 0.5014, 0.1862], ["V", "3d", 0.8357, 0.1643, 0.6806], ["Sb", "1b", "1/3", "2/3", 0.8691]], "relaxed_in": "r²SCAN", "starting_structure": "a calculated one from the Alexandria database"}, "ground_state": {"method": "r²SCAN", "program": "dft", "energy_above_hull_meV_per_atom": 90}, "notes_on_the_results": {"notes": ["No lower state came from starting with parallel or opposed spins."]}}